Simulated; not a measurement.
{"formula": "Pr3Si2O8Cl", "space_group": "C2/c", "property": "band gap under pressure", "method": {"name": "r²SCAN, from cells of slightly less and more volume with the shape and atoms relaxed, at 0 K", "program": "our DFT code", "known_error": "In our tests of r²SCAN on nine mostly stiff crystals without moments, the gap's dE/d ln V was on average 1.0 eV from the measured one and its dE/dP 7 meV per GPa, though a soft crystal's error per GPa can be many times that; none of those tests used our PAW files with 4f in the core."}, "notes": ["With 4f held in the core, the band edges are those of the other electrons, and the real crystal may have a 4f level between them.", "The remaining notes are on the crystal's structure and ground state.", "Pr is calculated as trivalent, with its 4f electrons held in the core, so their moment and levels are left out. Its PAW file is pslibrary's, regenerated with an added f projector that was set by agreement with VASP.", "Pr's filled 4f level can really lie above the anions' bands, and narrow the gap greatly.", "The gap in r²SCAN is usually too narrow, unless a real 4f level lies inside it."], "structure": {"cell": {"a": 14.268, "b": 6.477, "c": 8.834, "beta": 98.27}, "sites": [["Pr", "4e", 0, 0.071, 0.25], ["Pr", "8f", 0.1862, 0.3943, 0.672], ["Si", "8f", 0.1584, 0.0538, 0.0264], ["O", "8f", 0.0778, 0.1242, 0.5342], ["O", "8f", 0.1459, 0.2358, 0.1469], ["O", "8f", 0.1541, 0.1136, 0.8476], ["O", "8f", 0.239, 0.4416, 0.4192], ["Cl", "4e", 0, 0.5228, 0.25]], "relaxed_in": "r²SCAN", "starting_structure": "a calculated one from the Materials Project"}, "values": {"gap_slope_with_pressure_meV_per_GPa": 41.0, "gap_slope_with_log_volume_eV": -4.58, "least_direct_gap_slope_with_log_volume_eV": -4.58, "hydrostatic_bulk_modulus_GPa": 112}, "ground_state": {"method": "r²SCAN", "program": "our DFT code", "energy_above_hull_meV_per_atom": 0, "band_gap_eV": 5.74, "magnetic_order_without_4f_moments": "none"}, "notes_on_the_results": {"notes": ["With 2% less and more volume (steps of 0.02 in ln V), and the shape and atoms relaxed, the pressure changes by +2.36 and −2.11 GPa, which is a bulk modulus of 112 GPa. Each 1% of volume changes a by 0.46%, b by 0.31% and c by 0.19%, and the angles too.", "The r²SCAN gap changes by +92 meV when squeezed and by −92 meV when stretched, so dE/d ln V is −4.58 eV and dE/dP is 41.0 meV per GPa.", "The gap stays direct, so the least direct gap has nearly the same slope."]}, "run_times": {"this_property": ["Our DFT code, r²SCAN relaxation in a fixed cell, 7 runs (28 atoms, 120 k-points): from 22 s (2 steps) to 39 s (5 steps) on 16 vCPUs (AMD EPYC), summing to 3.6 min.", "Our DFT code, r²SCAN single point with band energies, 3 runs (28 atoms, 30 k-points, bands at 42 k-points): 11 to 16 s each on 16 vCPUs (AMD EPYC), summing to 39 s.", "Together these used 69 vCPU-minutes."]}}